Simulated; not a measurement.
{"formula": "SiO2", "space_group": "Cc", "property": "spin–orbit splittings at the band edges", "method": {"name": "r²SCAN with spin–orbit coupling", "program": "dft", "known_error": "In our tests on 11 semiconductors with no atom heavier than tellurium, r²SCAN's split-off energies were typically 5% under the measured ones (in Carrier and Wei, arXiv:cond-mat/0403409), while its gaps are usually too narrow, and its spin splittings have had only one test against measurement (Sakano et al., arXiv:1205.3005)."}, "notes": ["The bands, and so the gap, were made self-consistent with spin–orbit coupling, with no atom moved.", "The remaining notes are on the crystal's structure and ground state.", "The gap in r²SCAN is typically 20 to 30% too narrow, by our tests."], "caution": "The crystal's structure or ground state is in some doubt; see the notes after the results.", "structure": {"cell": {"a": 5.057, "b": 8.607, "c": 8.279, "beta": 91.99}, "sites": [["Si", "4a", 0, 0.1255, 0], ["Si", "4a", 0.0026, 0.2103, 0.6257], ["O", "4a", 0.2988, 0.1554, 0.0672], ["O", "4a", 0.3003, 0.2716, 0.6038], ["O", "4a", 0.4401, 0.4424, 0.0177], ["O", "4a", 0.4638, 0.3282, 0.3129]], "relaxed_in": "r²SCAN", "starting_structure": "a calculated one from the Materials Project"}, "values": {"r²SCAN_gap_without_the_coupling_eV": 6.35, "r²SCAN_gap_with_the_coupling_eV": 6.35, "valence_top_at": "Γ", "conduction_bottom_at": "Γ", "valence_spin_splitting_meV": 1, "valence_spin_splitting_coefficient_α_eV_Å": "under 0.05", "conduction_spin_splitting_meV": 0, "conduction_spin_splitting_coefficient_α_eV_Å": "under 0.05"}, "measured": ["Measured on SiO2 (quartz, P3121): band gap 9.0 eV (approximate).", "Measured on SiO2 (phase not stated): band gap 9.0 eV (indirect).", "Measured on SiO2 (α-quartz, P3121): band gap 8.9 eV."], "ground_state": {"method": "r²SCAN", "program": "dft", "energy_above_hull_meV_per_atom": 8, "magnetic_order": "none"}, "notes_on_the_results": {"notes": ["Without the coupling, neither edge is a threefold level that lies clear of the other bands, so no split-off energy is given.", "Spins at the valence edge: the band's two branches lie within 1 meV of each other. Near Γ they have no splitting that is linear in k, or one with a coefficient under 0.05 eV Å.", "Spins at the conduction edge: the band's two branches lie within 1 meV of each other. Near Γ they have no splitting that is linear in k, or one with a coefficient under 0.05 eV Å.", "The remaining notes are on the crystal's structure and ground state.", "The crystal lies 8 meV per atom above another structure of this formula, a measured one (COD 9005017) in space group P3_221."]}, "run_times": {"this_property": ["r²SCAN+SOC single point with band energies (12 atoms, 48 k-points, with a search for the band edges): 47 s on 16 vCPUs (AMD EPYC)."]}}